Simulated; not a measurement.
{"formula": "MgZnGe2O6", "space_group": "C2/c", "property": "Seebeck coefficient against doping and temperature", "of": {"carriers": "holes"}, "method": {"name": "Boltzmann equation at a constant relaxation time, on r²SCAN's bands with spin–orbit coupling", "program": "The DFT code and BoltzTraP2 26.3.1", "known_error": "In our only tests with gaps over 1 eV in r²SCAN, on three oxides and TiCoSb, whose gaps reach 2.2 eV, it fell short of all 14 measured coefficients, typically by a third."}, "notes": ["BoltzTraP2 interpolated the bands from 293 k-points that symmetry leaves distinct, and misses further points near the edges by about 2 meV.", "Each mass is that of one parabolic band with as many holes and the same conductivity or Seebeck coefficient.", "The values without an axis are for grains of all orientations side by side. In so low a symmetry the axes are the conductivity's principal ones, which are found anew at each doping and temperature.", "While one sign of carrier conducts, the coefficient depends on how the relaxation time changes with energy, and not on its length. The second set of values has scattering in proportion to the density of states, which in doped crystals missed measurements by more, nearly always falling short, and sometimes had the wrong sign.", "Doping only moves the Fermi level in the static crystal's bands, which is crude at 10²¹ per cm³. Phonon drag and polarons are left out, and whether the crystal can be so doped or so heated isn't calculated.", "The remaining notes are on the crystal's structure and ground state.", "The gap in r²SCAN is typically 20 to 30% too narrow, by our tests."], "caution": "Some of these results are doubtful; see the notes after them.", "values": {"net_doping_per_cm3": [1e+18, 1e+19, 1e+20, 1e+21], "seebeck_coefficient_microvolt_per_K": {"300 K": [766, 568, 371, 184], "600 K": [837, 639, 440, 243], "900 K": [867, 669, 471, 272]}, "seebeck_coefficient_with_scattering_by_density_of_states_microvolt_per_K": {"300 K": [694, 496, 300, 127], "600 K": [797, 599, 401, 210], "900 K": [848, 649, 451, 256]}, "seebeck_coefficient_by_axis_microvolt_per_K": {"best conducting": {"300 K": [758, 560, 363, 177], "600 K": [833, 635, 437, 240], "900 K": [866, 667, 469, 271]}, "second": {"300 K": [796, 598, 400, 206], "600 K": [850, 652, 454, 255], "900 K": [876, 677, 479, 280]}, "third": {"300 K": [771, 573, 376, 189], "600 K": [835, 637, 439, 241], "900 K": [863, 664, 466, 267]}}, "conductivity_over_relaxation_time_1e18_per_ohm_m_s": {"300 K": [0.0075, 0.075, 0.74, 6.8], "600 K": [0.0054, 0.054, 0.54, 5.1], "900 K": [0.0043, 0.043, 0.42, 4.1]}, "conductivity_over_relaxation_time_by_axis_1e18_per_ohm_m_s": {"best conducting": {"300 K": [0.016, 0.16, 1.5, 14], "600 K": [0.011, 0.11, 1.1, 10], "900 K": [0.0083, 0.083, 0.82, 7.9]}, "second": {"300 K": [0.0037, 0.037, 0.38, 3.8], "600 K": [0.0032, 0.032, 0.32, 3.1], "900 K": [0.0026, 0.026, 0.26, 2.6]}, "third": {"300 K": [0.0033, 0.033, 0.33, 3.0], "600 K": [0.0024, 0.024, 0.24, 2.3], "900 K": [0.0019, 0.019, 0.18, 1.8]}}, "fermi_level_below_the_valence_band_top_eV": {"300 K": [-0.17, -0.11, -0.05, 0.02], "600 K": [-0.39, -0.28, -0.16, -0.03], "900 K": [-0.64, -0.46, -0.28, -0.1]}, "conductivity_mass_in_electron_masses": {"300 K": [3.7, 3.7, 3.8, 4.1], "600 K": [5.2, 5.2, 5.2, 5.5], "900 K": [6.6, 6.6, 6.7, 6.9]}, "seebeck_mass_in_electron_masses": {"300 K": [8.3, 8.3, 8.3, 8.4], "600 K": [7.1, 7.1, 7.1, 6.9], "900 K": [6.0, 6.0, 6.0, 5.8]}, "highest_power_factor_over_relaxation_time_1e10_W_per_m_K2_s": {"300 K": 23, "600 K": 30, "900 K": 30}, "doping_at_that_power_factor_per_cm3": {"300 K": 1e+21, "600 K": 1e+21, "900 K": 1e+21}, "seebeck_coefficient_at_that_power_factor_microvolt_per_K": {"300 K": 184, "600 K": 243, "900 K": 272}, "gap_of_these_bands_eV": 3.22}, "structure": {"cell": {"a": 9.701, "b": 9.017, "c": 5.175, "beta": 102.51}, "sites": [["Mg", "4e", 0, 0.0931, 0.25], ["Zn", "4e", 0, 0.7343, 0.25], ["Ge", "8f", 0.1998, 0.4067, 0.2802], ["O", "8f", 0.1164, 0.0873, 0.6323], ["O", "8f", 0.1168, 0.2551, 0.1152], ["O", "8f", 0.1401, 0.4327, 0.5823]], "relaxed_in": "r²SCAN", "starting_structure": "a calculated one from the Alexandria database"}, "ground_state": {"method": "r²SCAN", "program": "dft", "energy_above_hull_meV_per_atom": 20, "magnetic_order": "none"}, "notes_on_the_results": {"notes": ["The bands have a gap of 3.22 eV, against a gap of 3.22 eV without spin–orbit coupling.", "Within 0.3 eV of their top, the valence bands have maxima at the zone-boundary point k = (1, 0, 0) (one valley), at the zone-boundary point k = (1, 0, 0) (one valley, 0.05 eV lower), at a point near k = (0.5, 0, −0.36) (2 valleys, 0.10 eV lower), at a point near k = (0.7, 0, −0.36) (2 valleys, 0.16 eV lower) and further off at other points. Here k is in the reciprocal axes of the conventional cell. Valleys with a barrier of under 15 meV between them count as one.", "The highest power factor is sought among the dopings of 10¹⁷ to 10²¹ per cm³ that give the coefficient the carriers' own sign, and leave the Fermi level within 0.5 eV of the gap. At 300, 600 and 900 K it is still rising at one of those limits."]}, "run_times": {"this_property": ["r²SCAN+SOC single point with band energies, 3 runs (20 atoms, 48 k-points): from 21 s (bands at 42 k-points) to 2.0 min (bands at 231 k-points) on 16 vCPUs, summing to 3.0 min.", "BoltzTraP2, band interpolation and Boltzmann transport (20 atoms, 12 bands, 293 irreducible k-points): 6 s on 4 vCPUs (Intel Xeon).", "BoltzTraP2, band interpolation and search for valleys (20 atoms, 12 bands, 293 irreducible k-points): 3 s on 4 vCPUs (Intel Xeon).", "Together these used 49 vCPU-minutes."]}}